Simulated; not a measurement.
{"formula": "KCuAlF6", "space_group": "Pnma", "property": "electric field gradients and quadrupole couplings", "method": {"name": "r²SCAN+U (U = 3 eV on Cu)", "program": "dft", "known_error": "In our tests on 74 crystals, none a known magnet or with a U, 83 quadrupole couplings lay typically 10% from the measured ones, but small ones can be far off, and in four salts with nearly degenerate d orbitals Fe's Mössbauer splittings were mostly 1.6 to 3 times too large."}, "notes": ["The gradients are for atoms at rest. Vzz is the tensor's principal value of largest size. A coupling is the size of eQVzz/h, for the isotope's tabulated quadrupole moment Q (Stone, IAEA, INDC(NDS)-0833, 2021). A site's number counts its element's sites in the structure's order.", "The gradients are those of the magnetic state, whose order, uneven filling of the orbitals or slight distortion can give a site a gradient or an asymmetry that the structure's symmetry forbids. Where it makes a site's atoms differ, the largest is given. An NQR line leaves out the hyperfine field of that order, which would split it.", "The remaining notes are on the crystal's structure and ground state.", "In our tests on five chlorides and bromides, the gap in r²SCAN with a U was up to 1.5 eV too narrow. We have tested no fluoride, whose gap may be several eV too narrow.", "r²SCAN+U can choose the wrong magnetic order, or give one to a crystal that really has none."], "caution": "Some of these results are doubtful; see the notes after them.", "structure": {"cell": {"a": 6.657, "b": 7.033, "c": 9.728}, "sites": [["K", "4c", 0.0141, 0.25, 0.3812], ["Cu", "4c", 0.1849, 0.25, 0.7378], ["Al", "4a", 0, 0, 0], ["F", "4c", 0.068, 0.25, 0.0135], ["F", "4c", 0.4258, 0.25, 0.8381], ["F", "8d", 0.1139, 0.5091, 0.8323], ["F", "8d", 0.2377, 0.5577, 0.0756]], "relaxed_in": "r²SCAN+U (U = 3 eV on Cu)", "starting_structure": "a calculated one from the Materials Project"}, "values": {"sites": {"K": {"Vzz_1e21_V_per_m2": 0.9, "asymmetry": 0.86, "isotope": "39K", "quadrupole_coupling_size_MHz": 1.31, "highest_NQR_line_MHz": 0.734}, "Cu": {"Vzz_1e21_V_per_m2": 26.9, "asymmetry": 0.26, "Vzz_axis": "towards a neighbouring F", "isotope": "63Cu", "quadrupole_coupling_size_MHz": 143, "highest_NQR_line_MHz": 72.5}, "Al": {"Vzz_1e21_V_per_m2": 1.51, "asymmetry": 0.2, "isotope": "27Al", "quadrupole_coupling_size_MHz": 5.34, "highest_NQR_line_MHz": 1.59}, "F1": {"Vzz_1e21_V_per_m2": 9.69, "asymmetry": 0.09}, "F2": {"Vzz_1e21_V_per_m2": 10.9, "asymmetry": 0.76}, "F3": {"Vzz_1e21_V_per_m2": 6.06, "asymmetry": 0.99}, "F4": {"Vzz_1e21_V_per_m2": 7.02, "asymmetry": 0.53}}}, "ground_state": {"method": "r²SCAN+U", "program": "dft", "energy_above_hull_meV_per_atom": 0, "magnetic_order": "antiferromagnetic"}, "notes_on_the_results": {"notes": ["By Löwdin's projections, Cu's d orbitals hold 9.14 electrons, and dxy + dx²−y² − (dxz + dyz)/2 − dz² is +0.80, with z along the axis of Vzz. These counts move charge from anions to cations, so they compare only between sites with like neighbours, and to about 0.03 electron. A positive imbalance makes Vzz more positive, but uneven p orbitals, which aren't counted, often outweigh it.", "Where the asymmetry is near 1, Vzz's sign and axis say little.", "The remaining notes are on the crystal's structure and ground state.", "The electrons with a U may settle in several states, and this is the lowest that a search found in this cell."]}, "run_times": {"this_property": ["r²SCAN+U single point with electric field gradients (36 atoms, 90 k-points, spin-polarised): 90 s on 16 vCPUs (AMD EPYC).", "r²SCAN+U single point (36 atoms, 90 k-points, spin-polarised): 3.2 min on 16 vCPUs (Intel Xeon).", "Together these used 76 vCPU-minutes."]}}